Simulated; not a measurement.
{"formula": "Ag6Mo10O33", "space_group": "P-1", "property": "point defect", "of": {"defect": "C on O's site", "site": ["O", "2i", 0.1864, 0.1756, 0.5188]}, "method": {"name": "r²SCAN supercell at one k-point, searched from several starting structures in PBEsol, corrected for its size, and set against HSE06's band edges", "program": "VASP 6.6.1, with our DFT code for the band edges and the permittivity, and pydefect 0.10.1 for the correction", "known_error": "Twenty-four acceptors' levels were 0.26 eV from measured ones on average, and mostly too deep; formation energies were 0.5 eV off for Schottky and Frenkel pairs, nearly all in halides, and a like calculation of neutral oxygen vacancies was 0.8 eV off."}, "notes": ["Charges from +2 to −2 were calculated, in a supercell of 98 atoms whose images lie 9.5 Å apart. There, at one mean-value k-point, away from Γ, VASP relaxed 17 defect structures with PBEsol, and then, with r²SCAN, the best at each charge that the defect held. A relaxation stops, often at its first step in the second functional, once it is predicted to gain under 4 meV more in the first or 8 meV in the second, and that gain is counted. One that runs out of steps may have up to 50 meV left. The size correction (after Kumagai and Oba) uses a static permittivity of 12 to 30 by axis. Of three sites it is on the one that is lowest at a charge of −2, by 0.20 and 0.40 eV in PBEsol. Its other charges were started only there, and on another site its levels may differ. Of the 17 sites that O has, only three were calculated.", "Only the nearest neighbours are listed, so longer bonds may be left out. In such a compound of Mo, HSE06's gap may be too wide as well as too narrow, and the levels' depths err with it. The edges' error also passes into the formation energies of charged states, and of those with a shallow or localised carrier.", "The remaining notes are on the crystal's structure and ground state.", "r²SCAN puts Cu's and Ag's filled d levels too high, so such a compound's gap is typically 0.8 to 1.5 eV too narrow, and can close."], "caution": "Some of these results are doubtful; see the notes after them.", "values": {"host_band_gap_eV": 3.12, "stable_charges": null, "transition_levels": [{"charges": "+2/+1", "above_valence_band_eV": 1.63, "below_conduction_band_eV": 1.49}, {"charges": "+1/0", "above_valence_band_eV": null, "below_conduction_band_eV": null}, {"charges": "0/-2", "above_valence_band_eV": null, "below_conduction_band_eV": null}], "formation_energy_with_fermi_level_at_valence_band_top_eV": {"+2": 3.98, "+1": 5.61, "0": null, "-1": 10.1, "-2": 11.95}, "formation_energy_with_fermi_level_in_mid_gap_eV": 7.1, "growth_for_these_energies": {"chemical_potentials_from_elements_at_0_K_eV": {"C": -1.96, "O": -1.07}, "in_equilibrium_with": ["the phases into which the crystal would decompose, in its place", "elemental Ag", "solid MoO₃ from the Materials Project", "solid Ag₄Mo₅O₁₇ (structure by analogy)", "solid CO₂ from the Materials Project"]}, "unpaired_electrons": {"+2": 0, "+1": 1, "0": 0, "-2": 0}, "capture_of_a_carrier": {"charge_before": 1, "captures": "hole", "zero_phonon_line_eV": 1.63, "relaxation_energy_eV": 0.76, "mean_phonon_energy_meV": 80, "huang_rhys_factor": null, "classical_barrier_to_nonradiative_capture_eV": 0.25, "emission_peak_if_radiative_eV": 0.87, "emission_width_at_300_K_eV": 0.61}}, "structure": {"cell": {"a": 7.527, "b": 8.18, "c": 11.269, "alpha": 83.68, "beta": 77.36, "gamma": 74.75}, "sites": [["Ag", "2i", 0.1606, 0.478, 0.2098], ["Ag", "2i", 0.347, 0.0146, 0.2474], ["Ag", "2i", 0.494, 0.4472, 0.7621], ["Mo", "2i", 0.0678, 0.7647, 0.5074], ["Mo", "2i", 0.1505, 0.2041, 0.97], ["Mo", "2i", 0.182, -0.0007, 0.6842], ["Mo", "2i", 0.2904, 0.797, 0.9836], ["Mo", "2i", 0.4348, 0.2281, 0.4922], ["O", "1a", 0, 0, 0], ["O", "2i", 0.0302, 0.0115, 0.3764], ["O", "2i", 0.0373, 0.6201, 0.6264], ["O", "2i", 0.0993, 0.1713, 0.7742], ["O", "2i", 0.1054, 0.6686, 0.0218], ["O", "2i", 0.1787, 0.2122, 0.1181], ["O", "2i", 0.1778, 0.6512, 0.3814], ["O", "2i", 0.1864, 0.1756, 0.5188], ["O", "2i", 0.215, 0.8273, 0.7879], ["O", "2i", 0.2574, 0.3539, 0.8887], ["O", "2i", 0.2937, 0.8242, 0.5303], ["O", "2i", 0.327, 0.8006, 0.1301], ["O", "2i", 0.3484, 0.0065, 0.9208], ["O", "2i", 0.3915, 0.3826, 0.5917], ["O", "2i", 0.4049, 0.3306, 0.3531], ["O", "2i", 0.4432, 0.0148, 0.6216], ["O", "2i", 0.4839, 0.6509, 0.9147]], "relaxed_in": "r²SCAN", "starting_structure": "a calculated one from the Materials Project"}, "ground_state": {"method": "r²SCAN", "program": "our DFT code", "energy_above_hull_meV_per_atom": 15, "magnetic_order": "none"}, "notes_on_the_results": {"notes": ["Aligned by the mean electrostatic potential, HSE06's valence-band top lies 0.76 eV below r²SCAN's, and its conduction-band bottom 0.36 eV above r²SCAN's, whose gap is 2.00 eV with the supercell's settings. Unless it is said below, a deep level stays put while those edges move, so its depth changes by that edge's shift.", "At a charge of −2, it has 3 Mo at 1.88 to 2.19 Å, where O had 3 Mo at 1.93 to 2.23 Å. At a charge of +1, with one unpaired electron and 55% of the atoms' spin on one C and one O, it has 1 O at 1.33 Å and 2 Mo at 2.10 Å, where O had 3 Mo at 1.93 to 2.23 Å (of which 1 Mo is now 2.76 Å away), and lies 0.5 Å off the site, and one O atom has moved 0.9 Å towards the defect's site. At a charge of +2, it has 1 O at 1.24 Å and 1 Mo at 2.10 Å, where O had 3 Mo at 1.93 to 2.23 Å (of which 2 Mo are now 2.25 to 3.00 Å away), and lies 0.7 Å off the site, and one O atom has moved 0.9 Å towards the defect's site.", "At a charge of 0 it or the atoms near it can rearrange, but the best such structure that was found misses being stable by 0.46 eV where it comes nearest: it has 1 O at 1.47 Å and 3 Mo at 2.12 to 2.17 Å, where O had 3 Mo at 1.93 to 2.23 Å, and lies 0.7 Å off the site, and one O atom has moved 0.7 Å towards the defect's site.", "By these energies the crystal can't form from O₂ at 1000 K and 1 bar (−1.10 eV for O), so, of the growths that its competing phases allow, the one that needs the least of that gas is taken, whether or not it is the best. These energies put the crystal 15 meV per atom above its competing phases of other formulas, which is within the functional's error, so it is taken as level with them, which narrows the chemical potentials' range or fixes them.", "At a charge of +1 the defect can capture a hole from the valence-band top, which frees 1.63 eV. The atoms then move, by 4.0 amu^½ Å in mass-weighted distance, and give 0.76 eV to phonons, so the emission peaks at 0.87 eV. Of that relaxation, 0.23 eV is the correction for the cell's size, mostly for the ions' polarisation beyond it. The motion and its forces are only those within the cell. By the forces that set off that motion, the phonons' mean energy is 80 meV, and so the Huang–Rhys factor is 9.5. That makes the band 0.58 eV wide at half its height in the cold, and 0.61 eV at 300 K. The two states' parabolas cross 0.25 eV up, which is the classical barrier to capture without light. Any error in HSE06's gap passes into these energies. Stiff modes rule the phonons' mean energy, and far softer ones the atoms' motion, so that Huang–Rhys factor can't be trusted. The hole is taken from its band's edge, though by this method it first traps itself in this crystal, by 0.72 eV, which would lower the zero-phonon line by as much. In our tests in GaN, this method's emission peaks were 0.15 to 0.9 eV too low.", "The closed shell at a charge of 0 came out unstable beside a stable open one, from whose structure it wasn't started. So a lower form or spin of it may have been missed, and its energy and levels aren't settled.", "These numbers aren't settled, and are only for information. The charges that came out stable are +2, +1 and −2. With the Fermi level at the valence-band top, the formation energy came out at 8.19 eV at a charge of 0. Counted from the valence-band top, the runs put the level (+1/−2) at 2.11 eV."]}, "run_times": {"this_property": ["Our DFT code, r²SCAN single point (49 atoms, 18 k-points): 11 s on 16 vCPUs (AMD EPYC).", "Our DFT code, HSE06 single point with band energies (49 atoms, 18 k-points, bands at 4 k-points): 8.1 min on 32 vCPUs (AMD EPYC).", "Our DFT code, r²SCAN single point with band energies (49 atoms, 32 k-points, bands at 4 k-points): 18 s on 16 vCPUs (AMD EPYC).", "Our DFT code, r²SCAN DFPT Γ-point phonons, permittivity and Born charges with their ground state (49 atoms, 32 k-points, further k-points of its own for the field's response): 8.8 min on 16 vCPUs (AMD EPYC).", "Our DFT code, r²SCAN DFPT Γ-point phonons with their ground state (49 atoms, 96 k-points): 34 min on 16 vCPUs (AMD EPYC).", "pydefect, finite-size charge corrections, 20 runs: 2 to 4 s each on 4 vCPUs (Intel Xeon), summing to 64 s.", "Its runs, timed or not, include those on the perfect crystal, and any on an element, but not those behind its hull of competing phases."]}}